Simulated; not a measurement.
{"formula": "Eu2B5O9Br", "space_group": "Pnn2", "property": "orbital make-up of the electronic states", "method": {"name": "r²SCAN, with Löwdin's projections of the states", "program": "our DFT code", "known_error": "In our tests on 61 crystals, our DFT code and VASP agreed within 0.05 eV on a centre and 1 point on a share nine times in ten, but another choice of orbitals often changes a share by 10 to 60% of itself, and typically moves a centre by 0.1 eV, or by 0.3 for an early metal's d and 0.7 for a metal's p."}, "notes": ["Our DFT code projects the states on free atoms' orbitals, made orthogonal by Löwdin's method, and our own script averages over energy, so counts and shares are approximate.", "A shell's centre is the mean energy of the middle 80% of its filled states, over all its element's atoms, and its marks are the means around their 10% and 90% points. Its count includes its share of the bonds, so a formally empty shell has one too.", "Energies are from the valence-band top, and states are counted down to −12 eV. A shell may have gaps between its marks, so its centre is a mean and needn't be a level. Weight in a distant band can pull a mark far out, and the centre too.", "The shares of the highest filled and the lowest empty state are means over any states that are degenerate with them. Those within 0.3 eV can differ, since a flatter band nearby can outweigh that state.", "The d shell of Eu is wide enough to take in part of the neighbours' states, so its weight in the filled states can be too high.", "These states are calculated without spin–orbit coupling, which would split Br 4p and Eu 4f.", "The remaining notes are on the crystal's structure and ground state.", "r²SCAN can make the volume of a compound of divalent Eu 5% too small.", "r²SCAN puts europium's filled 4f states too high, so the real gap may be much wider than r²SCAN's.", "r²SCAN can choose the wrong magnetic order, or give one to a crystal that really has none."], "caution": "Some of these results are doubtful; see the notes after them.", "values": {"filled_shells": {"Eu 5d": {"electrons_per_atom": 0.8, "centre_eV": -6.44, "lower_mark_eV": -9.3, "upper_mark_eV": -5.0}, "Eu 4f": {"electrons_per_atom": 7.0, "centre_eV": -0.14, "lower_mark_eV": -0.2, "upper_mark_eV": 0.0}, "B 2p": {"electrons_per_atom": 1.0, "centre_eV": -9.41, "lower_mark_eV": -11.3, "upper_mark_eV": -6.7}, "O 2p": {"electrons_per_atom": 4.5, "centre_eV": -7.13, "lower_mark_eV": -10.6, "upper_mark_eV": -5.1}, "Br 4p": {"electrons_per_atom": 5.3, "centre_eV": -5.7, "lower_mark_eV": -6.5, "upper_mark_eV": -5.1}}, "shares_within_0.3_eV_of_the_valence_band_top_percent": {"Eu 4f": 99}, "shares_within_0.3_eV_of_the_conduction_band_bottom_percent": {"Eu 5d": 35, "O 2p": 3, "B 2p": 2, "Eu 4f": 1, "Br 4p": 1, "the rest": 59}, "shares_of_the_highest_filled_state_percent": {"Eu 4f": 98, "O 2p": 1}, "shares_of_the_lowest_empty_state_percent": {"Eu 5d": 24, "O 2p": 1, "Eu 4f": 1, "B 2p": 1, "the rest": 73}, "other_spins_edge_below_the_valence_band_top_eV": 4.64, "other_spins_edge_above_the_conduction_band_bottom_eV": 0.3, "top_and_bottom_have_opposite_spins": false}, "structure": {"cell": {"a": 11.377, "b": 11.508, "c": 6.48}, "sites": [["Eu", "4c", 0.0519, 0.2454, 0], ["Eu", "4c", 0.2376, 0.4665, 0.3444], ["B", "4c", 0.0015, 0.7502, 0.4687], ["B", "4c", 0.1734, 0.7248, 0.6963], ["B", "4c", 0.2006, 0.813, 0.3444], ["B", "4c", 0.2212, 0.2048, 0.5282], ["B", "4c", 0.2365, 0.0358, 0.3054], ["O", "4c", 0.0459, 0.715, 0.6533], ["O", "4c", 0.0725, 0.7924, 0.3158], ["O", "4c", 0.1158, 0.2622, 0.4249], ["O", "4c", 0.1799, 0.7535, 0.9143], ["O", "4c", 0.2125, 0.0763, 0.4977], ["O", "4c", 0.2282, 0.2214, 0.7479], ["O", "4c", 0.228, 0.8148, 0.5662], ["O", "4c", 0.2319, 0.9231, 0.244], ["O", "4c", 0.2318, 0.6122, 0.65], ["Br", "2a", 0, 0, 0.8669], ["Br", "2b", 0, 0.5, 0.1278]], "relaxed_in": "r²SCAN", "starting_structure": "a calculated one from the Materials Project"}, "ground_state": {"method": "r²SCAN", "program": "our DFT code", "energy_above_hull_meV_per_atom": 0, "magnetic_order": "ferromagnetic"}, "notes_on_the_results": {"notes": ["What a shell has below the lowest energy that is counted, as in the 2s bands of N, O and F, is left out, so its count can be short. That limit may run through a band here, so the marks and centres of B 2p and O 2p may depend on it.", "The rest of the states lies in shells that aren't named, such as most elements' outer s, or in no orbital, as between the atoms. At the conduction-band bottom it is so large that the named shells are a poor description. Most metals' empty p shells aren't projected on, so their neighbours' counts and shares take in part of that weight."]}, "run_times": {"this_property": ["Our DFT code, r²SCAN single point with density of states (68 atoms, 36 k-points, 225-point k-mesh for the density of states, spin-polarised): 17 min on 16 vCPUs (AMD EPYC)."]}}